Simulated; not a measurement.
{"formula": "ThFeH6", "space_group": "R-3m", "property": "refractive index and optical absorption", "method": {"name": "r²SCAN by independent particles, moved to HSE06's gap, without excitons, local fields, phonons or spin–orbit coupling", "program": "dft"}, "notes": ["The onsets share the error of HSE06's gap. In our tests on eight compounds of Cr, Fe, Co or Ni without moments, HSE06's gap was always wider than the measured one, by 0.5 to 2.3 eV, about as much as it lay above plain r²SCAN's.", "Coordinates of k are in the reciprocal axes of the conventional cell.", "The remaining notes are on the crystal's structure and ground state.", "The gap in r²SCAN is typically 20 to 30% too narrow, by our tests."], "caution": "Some of these results are doubtful; see the notes after them.", "structure": {"cell": {"a": 4.402, "c": 11.077}, "sites": [["Th", "3a", 0, 0, 0], ["Fe", "3b", 0, 0, 0.5], ["H", "18h", 0.1618, 0.8382, 0.2417]], "relaxed_in": "r²SCAN", "starting_structure": "a calculated one from the Alexandria database"}, "values": {"refractive_index_at_long_wavelengths": 2.62, "electronic_permittivity": 6.87, "refractive_index_at_589_nm": 2.75, "refractive_index_at_589_nm_by_polarisation": {"across c": 2.73, "along c": 2.79}, "birefringence_at_long_wavelengths": 0.045, "birefringence_at_589_nm": 0.06, "abbe_number": 16, "onset_of_direct_absorption_at_1_per_μm_eV": 3.58, "onset_above_band_gap_eV": 0.19, "onset_of_direct_absorption_at_10_per_μm_eV": 3.68, "direct_absorption_at_589_nm_per_μm": 0, "efficiency_of_an_ideal_solar_cell_0.5_μm_thick_by_direct_absorption_percent": 0.9}, "ground_state": {"method": "r²SCAN", "program": "dft", "energy_above_hull_meV_per_atom": 0, "magnetic_order": "none"}, "notes_on_the_results": {"notes": ["The shift to HSE06's gap, of 1.43 eV, is probably set by d or f levels. It would then be false for the other transitions, and this spectrum far from the real one.", "Every transition is moved up by 1.43 eV, which makes the least direct gap 3.58 eV, as in HSE06. The band gap in HSE06 is 3.39 eV, and without phonons nothing is absorbed between the two.", "The transition across r²SCAN's least direct gap, at the zone-boundary point k = (0, 0.5, 1), is forbidden or nearly so: its Kane energy 2|p|²/m is under 0.01 eV. The first transition at that point whose mean Kane energy is 1 eV or more lies 1.29 eV higher.", "Up to 11 eV, the mean ε₂, smoothed by 0.1 eV, has 5 peaks, of which the lowest in energy and the most prominent are 4.6 at 4.1 eV, 9.9 at 5.1 eV, 9.8 at 6.9 eV and 7.6 at 10.1 eV.", "If this gap lies between the filled and the empty d levels of Fe, HSE06 may overstate it, since in pyrite it sets such levels over 1 eV farther apart than GW does (Zhang and Jiang, 2021, Front. Chem. 9, 747972). The onsets would then be too high, and the index too low."], "on_the_method": {"known_error": "In our test on pyrite, in which so large a shift was set by d levels, this method put the edge of absorption over 1 eV too high."}}, "run_times": {"this_property": ["HSE06 single point with band energies (8 atoms, 5×5×5 k-mesh, bands at 6 k-points): 10 s on 16 vCPUs (Intel Xeon).", "r²SCAN single point with independent-particle optics (8 atoms, 320 k-points, 52 bands, k·p interpolation between the k-points): 36 s on 4 vCPUs (Intel Xeon).", "r²SCAN single point with independent-particle optics (8 atoms, 320 k-points, 1 k-point for the optics, 28 empty bands): 12 s on 4 vCPUs (Intel Xeon).", "Together these used 5.9 vCPU-minutes."]}}